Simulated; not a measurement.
{"what": "The least recoil energy that knocks F off a surface, as in sputtering and in the ion step of plasma atomic layer etching", "surface": "Si(110), with one H on each top Si atom, then modified (added HF: 4 in the cell, or 3.2 per nm²)", "kick": "It's given to the F atom, along the outward normal.", "series": "Other records change the material, its ending, the modifier, its coverage, the kicked atoms or the angle.", "method": "Born–Oppenheimer molecular dynamics in plane-wave PAW DFT, with r²SCAN in VASP, a cutoff of 400 eV and no dipole correction. It has a shifted 2×2 mesh, Gaussian smearing of 0.08 eV, whose free energy it follows, and the PAW files F, H and Si.", "search": "The kicked atoms are given one common velocity, and the rest start still, at 0 K. Velocity Verlet moves them on VASP's forces, with no thermostat and a time step that keeps each move under about 0.1 Å. As bonds stretch, the electrons are solved again from spin-polarised starts, and a lower state is taken. A trial near the threshold then goes back to about where that state became the lower. The energy that it still gains is added to the outward motion of the kicked atoms and their ligands. A trial ends once the leading atom has turned back, or has come clear, with whatever it carries, by 2.5 Å more than the covalent radii's sum and at least 4 Å, or by 0.8 Å less once it's over the whole slab and pulled by under 0.2 eV/Å. One that does neither in 1.6 ps or 700 steps, or that nears the slab's next image, counts as not leaving. One that is clear counts as leaving if it has energy to spare. That is its kinetic energy along the normal, less the binding that remains and the numerical drift of the total energy, of which a hot molecule, or one with atoms that weren't kicked, is charged only its rise's share. The binding comes from the slab and the fragment calculated apart, each neutral and as it stands. Kicks are tried until one that takes it off and one that doesn't lie within 6%. That assumes that a stronger kick never does less, which can fail where the atom runs into others or can take them with it. Where that seemed likely, a weaker kick was tried too.", "limits": "This is one site and one direction, and counts only the first flight. What leaves is taken to be neutral, and the electrons stay in their lowest state that was found. Their total spin is free to change, which a real flight may be too quick for, and would then cost more. There are no vibrations, which would spread the threshold, and no spin–orbit coupling, which would lower it for a heavy open-shell atom. It isn't the ion energy at which sputtering begins, since an ion passes on only part of its energy, and that has to be turned outwards.", "check_against_measurements": "Three thresholds in r²SCAN were checked against electron-beam damage. A threshold's largest part is the energy to free an atom, which was checked by 24 elements' cohesive energies, without zero-point or spin–orbit terms. In r²SCAN those are a mean of 0.36 eV (6%) off, and the differences between elements 0.51 eV (25%), of which 94% have the right sign. The three thresholds meet the marks that were set beforehand, but those differences miss theirs, of 20%, so a comparison between elemental solids is rough. Its bonds to other elements weren't checked.", "slab": "F₄H₂₈Si₆₀, over 125 Å². The slab was cut from the bulk crystal, with 5 atomic layers and an H-capped back. The lowest layer and its H are held. The modified layer is the lowest, in r²SCAN+rVV10 in our DFT code, of those that learned potentials proposed after 7,045 trial structures. A plasma leaves a layer that is less ordered, and often thicker. Its lattice is r²SCAN+rVV10's, from our DFT code. Its free atoms were relaxed in r²SCAN in VASP, to a largest force of 0.03 eV/Å.", "threshold_in_r²SCAN": {"eV": 5.97, "between_eV": [5.847, 6.087], "found": "as the middle of those two kicks, to within 2.0%", "the_F_leaves_just_above_it_as": "F₃Si"}, "the_kicked_atoms": {"about": "In r²SCAN, before the kick. Bonds are judged by distance, up to 1.25 times the covalent radii's sum, but none is counted between a compound's cations, and only one for an H on a non-metal. Bader's charges scatter by about 0.1 e between like atoms, and divide a bond between the host's own atoms unreliably.", "kicked_mass_Da": 19.0, "depth_of_the_F_under_the_highest_atom_Å": 0.0, "bonds_to_the_rest_Å": {"F–Si": [1.59]}, "Bader_charges_e": {"the_kicked_F": -0.83, "mean_of_the_atoms_that_hold_it": {"Si": 2.14}}, "the_slab's_gap_on_these_k_points_eV": 2.14}, "frozen_removal_energy": {"about": "The energy to take the kicked atoms far away with every atom frozen, theirs and the slab's, as single points on the r²SCAN structure. The slab and the free atoms are each neutral, and each the lowest that a few starting spins led to. The other methods start from r²SCAN's electronic states, and only rVV10 has long-range dispersion. Nothing relaxes, so it's more than a desorption energy.", "eV": {"r²SCAN": 6.73, "r²SCAN+rVV10": 6.77, "PBEsol": 7.02, "RPBE": 6.4, "HSE06": 6.59}, "the_methods": "agree that it costs energy", "spread_eV": 0.62, "spread_%_of_r²SCAN's": 9.3, "moments_in_r²SCAN_μB": {"free F": 1, "the slab that is left": 1.0}}, "trials_in_r²SCAN": [{"kick_eV": 4.595, "outcome": "the F turned back", "after_fs": 118, "steps_calculated": 79, "highest_rise_Å": 1.79, "drift_of_the_total_energy_%_of_the_kick": 3.7}, {"kick_eV": 5.396, "outcome": "the F turned back", "after_fs": 129, "steps_calculated": 87, "highest_rise_Å": 1.94, "drift_of_the_total_energy_%_of_the_kick": 3.7}, {"kick_eV": 5.847, "outcome": "the F turned back", "after_fs": 142, "steps_calculated": 96, "highest_rise_Å": 2.16, "gained_by_changes_of_spin_state_eV": 0.01, "drift_of_the_total_energy_%_of_the_kick": 3.0}, {"kick_eV": 6.087, "outcome": "F₃Si leaves", "after_fs": 410, "steps_calculated": 275, "highest_rise_Å": 2.68, "binding_that_remains_eV": 0.03, "spare_eV": 0.07, "gained_by_changes_of_spin_state_eV": 0.03, "drift_of_the_total_energy_%_of_the_kick": 3.9}, {"kick_eV": 6.336, "outcome": "F₃Si leaves", "after_fs": 294, "steps_calculated": 198, "highest_rise_Å": 2.36, "kinetic_energy_along_the_normal_eV": 0.22, "binding_that_remains_eV": 0.18, "spare_eV": 0.03, "gained_by_changes_of_spin_state_eV": 0.04, "drift_of_the_total_energy_%_of_the_kick": 1.4}, {"kick_eV": 7.849, "outcome": "F₃Si leaves", "after_fs": 221, "steps_calculated": 155, "highest_rise_Å": 2.44, "kinetic_energy_along_the_normal_eV": 0.63, "spare_eV": 0.5, "gained_by_changes_of_spin_state_eV": 0.04, "drift_of_the_total_energy_%_of_the_kick": 0.4}, {"kick_eV": 8.736, "outcome": "F₃Si leaves", "after_fs": 169, "steps_calculated": 125, "highest_rise_Å": 3.34, "kinetic_energy_along_the_normal_eV": 0.92, "binding_that_remains_eV": 0.07, "spare_eV": 0.85, "gained_by_changes_of_spin_state_eV": 0.03, "drift_of_the_total_energy_%_of_the_kick": 0.3}, {"kick_eV": 9.216, "outcome": "F, with SiF₂ behind it, leaves", "after_fs": 93, "steps_calculated": 73, "highest_rise_Å": 4.23, "kinetic_energy_along_the_normal_eV": 1.1, "binding_that_remains_eV": 0.76, "spare_eV": 0.3, "gained_by_changes_of_spin_state_eV": 0.03, "drift_of_the_total_energy_%_of_the_kick": 0.4}, {"kick_eV": 9.723, "outcome": "F leaves", "after_fs": 77, "steps_calculated": 61, "highest_rise_Å": 4.3, "kinetic_energy_along_the_normal_eV": 1.46, "binding_that_remains_eV": 0.58, "spare_eV": 0.83, "gained_by_changes_of_spin_state_eV": 0.02, "drift_of_the_total_energy_%_of_the_kick": 0.5}], "the_slowest_flight_that_left": {"about": "In r²SCAN, after the kick of 6.087 eV. The rise, the kinetic energy and the pull are along the normal, for the centre of mass of the kicked atoms with any ligands that hung on them, less any that have broken away. Their moment is that within the PAW spheres, which hold only part of it.", "columns": ["fs", "rise_Å", "kinetic_energy_eV", "the_cell's_potential_energy_eV", "pull_back_eV_per_Å", "moment_μB"], "rows": [[7.1, 0.53, 4.78, 1.21, 3.81, 0.0], [15.54, 1.05, 2.7, 2.65, 4.09, 0.0], [27.54, 1.53, 0.77, 3.54, 4.01, 0.0], [72.54, 2.02, 0.28, 4.05, 3.36, 0.06], [201.54, 2.52, 0.15, 4.38, 1.81, 0.06]], "hardest_pull_eV_per_Å": 4.41, "at_a_rise_of_Å": 1.72, "as_F₃Si_comes_clear": {"angle_from_the_normal_deg": 44, "kinetic_energy_of_its_sideways_motion_eV": 0.12, "kinetic_energy_of_its_rotation_and_vibration_eV": 1.58, "kinetic_energy_of_the_slab_eV": 0.33, "largest_move_of_an_atom_of_the_slab_Å": 2.28}}, "least_energy_of_a_particle_that_could_give_the_kick": {"about": "By the kinematics of one elastic head-on collision, from the r²SCAN threshold. They hold only for one direct hit from behind the atom, as by an electron that has crossed a thin foil, and aren't thresholds for a plasma's ions.", "an_ion_eV": {"He": 10.4, "Ne": 5.97, "Ar": 6.83, "Kr": 9.9, "Xe": 13.5}, "an_electron_keV": 49.3}, "tests_of_the_method": {"The frozen removal energy in r²SCAN on a Γ-centred 3×3 mesh": {"eV": 6.73, "difference_eV": 0.0, "difference_%": 0.0}}, "structure": {"about": "In Å, with atoms counted from 0.", "cell": [[11.531, 0.0, 0.0], [0.0, 10.872, 0.0], [0.0, 0.0, 25.9]], "symbols": ["Si", "Si", "Si", "Si", "Si", "Si", "Si", "Si", "Si", "Si", "Si", "Si", "H", "H", "H", "H", "H", "H", "H", "H", "H", "H", "H", "H", "Si", "Si", "Si", "Si", "Si", "Si", "Si", "Si", "Si", "Si", "Si", "Si", "Si", "Si", "Si", "Si", "H", "Si", "Si", "Si", "Si", "Si", "Si", "Si", "Si", "Si", "Si", "Si", "Si", "Si", "Si", "Si", "Si", "Si", "H", "F", "F", "Si", "Si", "Si", "Si", "Si", "Si", "Si", "H", "H", "H", "H", "F", "Si", "Si", "H", "Si", "H", "H", "Si", "Si", "Si", "H", "Si", "Si", "H", "H", "H", "H", "H", "F", "H"], "positions": [[9.609, 4.077, 3.214], [9.609, 9.513, 3.214], [1.922, 4.077, 3.214], [1.922, 9.513, 3.214], [5.766, 4.077, 3.214], [5.766, 9.513, 3.214], [7.687, 0.0, 3.214], [7.687, 5.436, 3.214], [0.0, 0.0, 3.214], [0.0, 5.436, 3.214], [3.844, 0.0, 3.214], [3.844, 5.436, 3.214], [9.609, 3.203, 2.0], [9.609, 8.639, 2.0], [1.922, 3.203, 2.0], [1.922, 8.639, 2.0], [5.766, 3.203, 2.0], [5.766, 8.639, 2.0], [7.687, 0.874, 2.0], [7.687, 6.31, 2.0], [0.0, 0.874, 2.0], [0.0, 6.31, 2.0], [3.844, 0.874, 2.0], [3.844, 6.31, 2.0], [0.0, 6.792, 5.14], [3.842, 6.801, 5.116], [7.692, 6.793, 5.131], [9.615, 2.719, 5.128], [1.918, 2.721, 5.128], [5.765, 2.711, 5.117], [1.928, 9.532, 7.036], [5.756, 9.51, 7.024], [9.613, 9.506, 7.053], [0.004, 5.442, 7.078], [3.849, 5.452, 7.035], [7.68, 5.406, 7.035], [1.94, 8.192, 8.958], [5.785, 8.168, 8.947], [9.567, 8.08, 8.921], [11.507, 6.613, 12.976], [3.899, 6.319, 12.063], [-0.001, 12.226, 5.14], [3.841, 12.238, 5.116], [7.692, 12.23, 5.131], [9.615, 8.155, 5.129], [1.92, 8.157, 5.128], [5.765, 8.147, 5.117], [1.929, 14.967, 7.039], [5.756, 14.946, 7.024], [9.614, 14.94, 7.054], [0.003, 10.879, 7.077], [3.848, 10.889, 7.035], [7.678, 10.843, 7.034], [3.855, 6.824, 8.946], [7.66, 6.743, 8.951], [0.025, 6.831, 8.996], [3.891, 16.332, 10.844], [7.468, 16.529, 11.028], [7.002, 17.57, 11.984], [1.35, 6.749, 13.763], [10.908, 8.083, 12.848], [0.026, 1.382, 9.002], [2.009, 4.111, 10.871], [0.156, 10.962, 10.962], [1.937, 13.622, 8.958], [11.567, 12.128, 12.994], [2.002, 9.554, 10.869], [0.152, 16.377, 10.934], [-1.041, 15.519, 10.978], [12.886, 12.329, 13.635], [2.046, 14.123, 12.088], [2.055, 8.684, 12.079], [10.52, 5.838, 13.947], [7.662, 1.309, 8.95], [3.891, 10.892, 10.841], [9.437, 8.885, 10.16], [9.573, 13.512, 8.92], [8.732, 15.986, 11.566], [8.738, 10.557, 11.564], [3.857, 1.388, 8.946], [5.766, 4.085, 10.869], [7.471, 11.094, 11.026], [-1.022, 10.081, 10.981], [5.786, 13.604, 8.947], [5.769, 9.52, 10.869], [5.683, 14.117, 12.096], [9.436, 14.317, 10.157], [3.903, 11.754, 12.06], [10.677, 11.389, 13.921], [5.687, 8.682, 12.097], [10.902, 13.582, 12.764], [7.003, 12.134, 11.983]], "held_atoms": [0, 1, 2, 3, 4, 5, 6, 7, 8, 9, 10, 11, 12, 13, 14, 15, 16, 17, 18, 19, 20, 21, 22, 23], "kicked_atoms": [72], "direction_of_the_kick": [0, 0, 1], "moves_of_over_0.2_Å_by_the_end_of_the_trial_at_6.087_eV": {"Si 39": [2.03, 0.65, 3.42], "Si 55": [-0.05, -0.15, 0.12], "F 59": [-0.06, 0.0, 1.42], "F 60": [2.39, -1.86, 4.99], "Si 65": [0.37, -0.12, -0.02], "Si 67": [-0.13, -0.14, 0.11], "H 68": [1.04, 1.54, 1.32], "H 69": [0.41, 0.09, -0.28], "F 72": [2.36, 2.89, 2.41], "H 77": [-0.06, 0.05, -0.19], "H 86": [0.2, 0.11, -0.02], "H 88": [0.74, -0.39, 0.02], "F 90": [0.06, -0.28, 0.37]}}, "run_times": ["r²SCAN relaxation in VASP (92 atoms): 645 s on 32 vCPUs (AMD EPYC).", "single point in VASP (r²SCAN), 11 runs (88 to 92 atoms): 108 to 952 s each on 32 vCPUs (AMD EPYC, Intel Xeon).", "single points of a free atom or molecule in VASP, in several spin states (r²SCAN), 6 runs (1 to 4 atoms): 45 to 88 s each on 16 vCPUs (AMD EPYC, Intel Xeon).", "a leg of a r²SCAN trajectory in VASP, 36 runs (92 atoms): 591 to 5,238 s each on 32 vCPUs (AMD EPYC, Intel Xeon).", "single points in VASP (r²SCAN, r²SCAN+rVV10, PBEsol, RPBE), 2 runs (91 to 92 atoms): 168 to 238 s each on 32 vCPUs (AMD EPYC, Intel Xeon).", "single points of a free atom or molecule in VASP, in several spin states (r²SCAN, r²SCAN+rVV10, PBEsol, RPBE) (1 atoms): 59 s on 16 vCPUs (AMD EPYC).", "r²SCAN single point in VASP, with Bader's charges by critic2 (92 atoms): 163 s on 32 vCPUs (AMD EPYC).", "single points in VASP (r²SCAN, HSE06), 2 runs (91 to 92 atoms): 1,003 to 2,634 s each on 32 vCPUs (AMD EPYC).", "single points of a free atom or molecule in VASP, in several spin states (r²SCAN, HSE06) (1 atoms): 47 s on 16 vCPUs (AMD EPYC)."]}